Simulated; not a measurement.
{"formula": "K2LiInAs2", "space_group": "Cmce", "property": "band gap under pressure", "method": {"name": "r²SCAN+rVV10, from cells of slightly less and more volume with the shape and atoms relaxed, at 0 K", "program": "dft", "known_error": "In our tests of r²SCAN on nine mostly stiff crystals without moments, the gap's dE/d ln V was on average 1.0 eV from the measured one and its dE/dP 7 meV per GPa, though a soft crystal's error per GPa can be many times that."}, "notes": ["The remaining notes are on the crystal's structure and ground state.", "The gap in r²SCAN+rVV10 is typically 20 to 30% too narrow, by our tests."], "values": {"gap_slope_with_pressure_meV_per_GPa": 111, "gap_slope_with_log_volume_eV": -3.25, "least_direct_gap_slope_with_log_volume_eV": -3.53, "hydrostatic_bulk_modulus_GPa": 29.2}, "structure": {"cell": {"a": 12.818, "b": 15.461, "c": 6.367}, "sites": [["K", "8e", 0.25, 0.1766, 0.25], ["K", "8f", 0, 0.1741, 0.7263], ["Li", "8d", 0.3805, 0, 0], ["In", "8d", 0.1319, 0, 0], ["As", "8e", 0.25, 0.3987, 0.25], ["As", "8f", 0, 0.0984, 0.2312]], "relaxed_in": "r²SCAN+rVV10", "starting_structure": "a measured one from the Crystallography Open Database"}, "ground_state": {"method": "r²SCAN+rVV10", "program": "dft", "energy_above_hull_meV_per_atom": 0, "band_gap_eV": 1.16, "magnetic_order": "none"}, "notes_on_the_results": {"notes": ["With 2% less and more volume (steps of 0.02 in ln V), and the shape and atoms relaxed, the pressure changes by +0.62 and −0.55 GPa, which is a bulk modulus of 29.2 GPa. Each 1% of volume changes a by 0.30%, b by 0.41% and c by 0.30%.", "The r²SCAN+rVV10 gap changes by +66 meV when squeezed and by −64 meV when stretched, so dE/d ln V is −3.25 eV and dE/dP is 111.4 meV per GPa.", "The least direct gap changes by +72 meV when squeezed and by −69 meV when stretched, so its dE/d ln V is −3.53 eV and its dE/dP is 120.9 meV per GPa."]}, "run_times": {"this_property": ["r²SCAN+rVV10 relaxation in a fixed cell, 6 runs (24 atoms, 72 k-points): from 20 s (2 steps) to 33 s (4 steps) on 16 vCPUs (AMD EPYC), summing to 2.7 min.", "r²SCAN+rVV10 single point with band energies, 3 runs (24 atoms, 16 k-points, bands at 21 k-points): 10 to 11 s each on 16 vCPUs (AMD EPYC), summing to 32 s.", "Together these used 52 vCPU-minutes."]}}